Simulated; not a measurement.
{"material": "Zr₂Ni on AlGaN₂(000-1)", "family": "contacts to nitride semiconductors", "design": {"semiconductor": "AlGaN2", "face": "(000-1)", "contact": "Zr2Ni"}, "name": "Zr₂Ni on AlGaN₂(000-1)", "semiconductor": "AlGaN2", "semiconductor_face": "(000-1)", "contact": "Zr2Ni", "contact_structure": "relaxed from COD 1539772", "contact_space_group": "I4/mcm", "spin": "none, so any magnetic order is left out", "terminating_element": null, "segregated_element": null, "method": "Periodic cells of alternating semiconductor and contact, each with two interfaces and its own orientation of the contact, which takes the strain. The learned potential PET-MAD chose each cell's endings and arrangement. Our DFT code then relaxed all but the semiconductor's middle in r²SCAN (PAW, 480 eV). A barrier joins r²SCAN's Fermi level to the bulk's HSE06 band edges through the electrostatic potential in that middle, with spin–orbit coupling in the valence edge. It is the named face's, and the interface energy is the mean of that face's and the opposite one's. The interface energy is against the bulk semiconductor and the strained contact, whose strain energy is the learned potential's, at the chemical potentials given, which are in the middle of any range that is left free, and against the pure element for any added atoms. That with no reservoir has each cell at the potentials that favour it least, of those that the two crystals allow with the difference between the two mixed elements held as given. A relaxation has settled once its forces are under 0.12 eV/Å and the next step promises under 0.03 eV, or once they are under 0.35 eV/Å and two steps have gained under 0.03 eV.", "check_against_measurements": {"summary": "This method failed its comparison with measurements on such contacts. Against published electron barriers of 13 contacts on GaN and AlN, it was 1.16 eV off (root mean square), though studies of n-type and p-type layers differ by more than that among themselves. Within one study, the difference between two contacts was 1.00 eV off, which is worse than the 0.42 eV of predicting none. AlGaN₂, BN, most compounds and interface energies are unchecked. That comparison came before the search was made to favour stoichiometric faces, and a rerun of most of its cases was still worse than predicting none. The calculated gaps of GaN and AlN are 3.15 and 5.61 eV, against a measured 3.43 (Liu et al., MRS Proceedings) and 6.02 (Physical Review B 82, 075208, 2010). So these values are this method's, and aren't known to be a real contact's.", "properties": {}}, "notes": ["across this face the ordered alloy is a stack of pure planes, and each face is tried with only three of its four endings, so which parent compound's layer the contact meets, and a surplus of up to a plane, needn't be a preference", "on this polar face the barrier is rough, as the potential's slope in the semiconductor's middle is followed in a straight line to the face", "every interface is clean and at 0 K; the search lets the outer 3 to 4 Å of each crystal mix, which for a reactive metal can take up most or all of the contact, as that may be only 11 Å thick", "the search is short and can miss the lowest arrangement, and the barriers have no image lowering or band bending", "the k-mesh is shifted to leave out the zone's centre, so states at a band's very edge aren't sampled; a negative barrier means that the Fermi level lies in the band, and its size is rough", "VASP supplied the band edges' small steps from the k-mesh to the true extrema, and the spin–orbit shift", "the two mixed elements' chemical potentials differ as the energies of formation of AlN and GaN do, or as nearly as the contact allows", "in choosing the cells, any more or less N than a stoichiometric face has was priced at whichever end of the semiconductor's range of chemical potentials favours it least", "AlGaN₂ is an ordered crystal, which stands for the alloy with equal parts", "the search could add or remove outer atoms, so the element that meets the contact needn't be the one that usually ends this face"], "caution": "Some of these results are doubtful; see the notes after them.", "electron_barrier_eV": 1.68, "hole_barrier_eV": 2.5, "hse06_band_gap_eV": 4.18, "interface_energy_J_per_m2": -1.02, "interface_energy_with_no_reservoir_J_per_m2": -0.03, "values_are": "means over the cells", "cells_without_a_result": 0, "barrier_standard_error_eV": 0.33, "barrier_standard_error_is": "from these cells' scatter", "chemical_potentials_against_the_elements_eV": {"Al": -2.6, "Ga": -0.65, "N": -0.65, "Zr": -0.23, "Ni": -0.47}, "cells": [{"contact_face": "(100)", "contact_strains_percent": [3.9, -2.8], "area_angstrom2": 34.3, "formula": "Al15Ga17N36Ni8Zr20", "electron_barrier_eV": 1.33, "hole_barrier_eV": 2.85, "interface_energy_J_per_m2": -1.02, "rough_electron_barrier_at_the_opposite_face_eV": 1.68, "k_mesh": [6, 4, 1], "largest_force_eV_per_angstrom": 0.114, "relaxation_settled": true, "thickest_mixed_layer_angstrom": 1.9, "contact_atoms": 28, "contact_atoms_over_3.6_angstrom_from_the_semiconductors": 14, "structure_from_the_learned_potential": {"lattice_angstrom": [[4.718, 2.724, 0.0], [-3.145, 5.448, 0.0], [0.17, -0.583, 37.189]], "species": ["Zr", "Zr", "Ni", "Ni", "Zr", "Zr", "Zr", "Zr", "N", "N", "N", "N", "Zr", "Ga", "N", "N", "N", "N", "Ga", "Ga", "Ga", "Al", "Al", "Al", "Al", "N", "N", "N", "N", "Ga", "Ga", "Ga", "Ga", "N", "N", "N", "N", "Al", "Al", "Al", "Al", "N", "N", "N", "N", "Ga", "Ga", "Ga", "Ga", "N", "N", "N", "N", "Al", "Al", "Al", "Al", "N", "N", "N", "N", "Ga", "Ga", "Ga", "Ga", "N", "N", "N", "N", "Al", "Al", "Al", "N", "N", "N", "N", "Zr", "Ga", "Zr", "Zr", "Ni", "Ni", "Zr", "Zr", "Zr", "Zr", "Ni", "Ni", "Zr", "Zr", "Zr", "Zr", "Ni", "Ni", "Zr", "Zr"], "cartesian_positions_angstrom": [[3.126, 4.102, -14.649], [1.935, 0.806, -14.42], [-1.296, 3.618, -13.351], [1.05, 5.156, -13.223], [4.302, 2.252, -12.792], [1.062, 2.74, -12.008], [2.872, 5.102, -10.773], [-0.316, 5.53, -10.854], [0.997, 0.645, -11.717], [2.97, 2.863, -11.201], [-0.146, 3.503, -10.146], [1.436, 6.172, -9.729], [-0.113, 0.036, -9.849], [1.568, 6.278, -7.742], [3.19, 5.496, -7.207], [-0.006, 0.014, -7.383], [-0.002, 5.369, -7.238], [1.549, 2.734, -7.291], [-0.002, 3.589, -8.063], [3.051, 3.742, -7.946], [-1.421, 6.399, -8.067], [-1.551, 2.732, -5.327], [-0.014, 5.425, -5.35], [0.0, 0.016, -5.423], [1.566, 2.724, -5.384], [1.567, 6.367, -4.838], [-1.58, 6.354, -4.829], [3.146, 3.628, -4.829], [0.012, 3.627, -4.783], [1.573, 6.356, -2.846], [-1.573, 6.356, -2.846], [3.145, 3.632, -2.846], [0.0, 3.632, -2.846], [-1.573, 2.724, -2.178], [0.0, 5.448, -2.178], [0.0, 0.0, -2.178], [1.573, 2.724, -2.178], [-1.573, 2.724, -0.286], [0.0, 5.448, -0.286], [0.0, 0.0, -0.286], [1.573, 2.724, -0.286], [1.573, 6.356, 0.286], [-1.573, 6.356, 0.286], [3.145, 3.632, 0.286], [0.0, 3.632, 0.286], [1.573, 6.356, 2.252], [-1.573, 6.356, 2.252], [3.145, 3.632, 2.252], [0.0, 3.632, 2.252], [-1.573, 2.724, 2.919], [0.0, 5.448, 2.919], [0.0, 0.0, 2.919], [1.573, 2.724, 2.919], [-1.571, 2.722, 4.796], [0.002, 5.448, 4.803], [-0.002, 0.005, 4.796], [1.576, 2.725, 4.796], [1.579, 6.362, 5.386], [-1.577, 6.36, 5.396], [3.141, 3.632, 5.414], [0.003, 3.623, 5.394], [1.586, 6.375, 7.319], [0.001, 3.61, 7.327], [1.56, 0.909, 7.329], [3.143, 3.64, 7.36], [0.006, 5.441, 7.941], [-0.006, 0.012, 8.047], [-1.576, 2.733, 8.05], [1.574, 2.718, 8.097], [0.009, 5.435, 9.769], [-1.6, 2.786, 9.929], [0.025, -0.004, 9.932], [1.502, 6.361, 10.432], [-1.512, 6.1, 10.598], [3.304, 3.766, 10.666], [-0.134, 3.743, 10.613], [1.575, 2.666, 10.237], [1.409, 6.602, 12.424], [-0.729, 4.872, 12.465], [3.202, 3.999, 12.906], [2.702, 1.704, 13.883], [0.506, 0.347, 13.952], [0.576, 2.915, 14.935], [1.914, 6.019, 14.985], [3.436, 3.367, 16.139], [-1.024, 5.654, 16.151], [-1.149, 3.156, 17.164], [1.198, 4.511, 17.162], [1.333, 7.013, 18.289], [1.059, 2.04, 18.305], [-0.509, 4.757, 19.419], [2.886, 4.317, 19.392], [2.711, 1.805, 20.5], [0.426, 0.498, 20.498], [0.511, 2.994, 21.672], [1.83, 6.174, 21.466]]}, "structure_relaxed_in_r2scan": {"lattice_angstrom": [[4.718, 2.724, 0.0], [-3.145, 5.448, 0.0], [0.127, -0.517, 37.091]], "species": ["Zr", "Zr", "Ni", "Ni", "Zr", "Zr", "Zr", "Zr", "N", "N", "N", "N", "Zr", "Ga", "N", "N", "N", "N", "Ga", "Ga", "Ga", "Al", "Al", "Al", "Al", "N", "N", "N", "N", "Ga", "Ga", "Ga", "Ga", "N", "N", "N", "N", "Al", "Al", "Al", "Al", "N", "N", "N", "N", "Ga", "Ga", "Ga", "Ga", "N", "N", "N", "N", "Al", "Al", "Al", "Al", "N", "N", "N", "N", "Ga", "Ga", "Ga", "Ga", "N", "N", "N", "N", "Al", "Al", "Al", "N", "N", "N", "N", "Zr", "Ga", "Zr", "Zr", "Ni", "Ni", "Zr", "Zr", "Zr", "Zr", "Ni", "Ni", "Zr", "Zr", "Zr", "Zr", "Ni", "Ni", "Zr", "Zr"], "cartesian_positions_angstrom": [[3.182, 4.202, -14.677], [2.009, 0.83, -14.526], [-1.229, 3.687, -13.36], [1.091, 5.174, -13.255], [4.368, 2.289, -12.854], [1.092, 2.734, -12.052], [2.872, 5.129, -10.816], [-0.303, 5.512, -10.923], [0.961, 0.685, -11.608], [2.992, 2.898, -11.237], [-0.146, 3.492, -10.138], [1.43, 6.173, -9.766], [-0.132, 0.05, -9.847], [1.567, 6.269, -7.777], [3.187, 5.503, -7.202], [-0.012, 0.003, -7.394], [0.006, 5.362, -7.236], [1.549, 2.727, -7.288], [-0.002, 3.586, -8.087], [3.036, 3.757, -7.968], [-1.418, 6.387, -8.073], [-1.556, 2.734, -5.338], [-0.013, 5.423, -5.363], [-0.002, 0.016, -5.444], [1.566, 2.723, -5.396], [1.564, 6.369, -4.82], [-1.581, 6.352, -4.819], [3.147, 3.628, -4.818], [0.01, 3.625, -4.773], [1.573, 6.356, -2.846], [-1.573, 6.356, -2.846], [3.145, 3.632, -2.846], [0.0, 3.632, -2.846], [-1.573, 2.724, -2.178], [0.0, 5.448, -2.178], [0.0, 0.0, -2.178], [1.573, 2.724, -2.178], [-1.573, 2.724, -0.286], [0.0, 5.448, -0.286], [0.0, 0.0, -0.286], [1.573, 2.724, -0.286], [1.573, 6.356, 0.286], [-1.573, 6.356, 0.286], [3.145, 3.632, 0.286], [0.0, 3.632, 0.286], [1.573, 6.356, 2.252], [-1.573, 6.356, 2.252], [3.145, 3.632, 2.252], [0.0, 3.632, 2.252], [-1.573, 2.724, 2.919], [0.0, 5.448, 2.919], [0.0, 0.0, 2.919], [1.573, 2.724, 2.919], [-1.57, 2.716, 4.81], [-0.003, 5.44, 4.819], [-0.001, 0.004, 4.809], [1.575, 2.721, 4.805], [1.577, 6.357, 5.368], [-1.577, 6.36, 5.388], [3.139, 3.625, 5.404], [0.005, 3.615, 5.389], [1.594, 6.37, 7.312], [0.026, 3.583, 7.348], [1.559, 0.93, 7.347], [3.12, 3.614, 7.379], [0.009, 5.434, 7.89], [-0.004, 0.003, 8.012], [-1.576, 2.719, 8.01], [1.578, 2.708, 8.131], [0.01, 5.426, 9.718], [-1.604, 2.765, 9.895], [0.021, -0.018, 9.905], [1.491, 6.34, 10.384], [-1.507, 6.064, 10.555], [3.333, 3.765, 10.636], [-0.141, 3.739, 10.526], [1.574, 2.639, 10.472], [1.504, 6.521, 12.372], [-0.645, 4.801, 12.404], [3.29, 4.042, 12.884], [2.78, 1.69, 13.789], [0.575, 0.361, 13.901], [0.649, 2.993, 14.826], [1.968, 6.088, 14.98], [3.497, 3.444, 16.062], [-0.996, 5.773, 16.055], [-1.089, 3.243, 17.088], [1.238, 4.587, 17.072], [1.376, 7.107, 18.181], [1.12, 2.108, 18.198], [-0.468, 4.857, 19.271], [2.922, 4.412, 19.268], [2.737, 1.938, 20.378], [0.445, 0.618, 20.373], [0.509, 3.137, 21.52], [1.844, 6.28, 21.308]]}}, {"contact_face": "(112)", "contact_strains_percent": [3.3, 3.1], "area_angstrom2": 51.4, "formula": "Al24Ga24N57Ni12Zr24", "electron_barrier_eV": 1.37, "hole_barrier_eV": 2.81, "interface_energy_J_per_m2": -0.98, "rough_electron_barrier_at_the_opposite_face_eV": 1.68, "k_mesh": [6, 4, 1], "largest_force_eV_per_angstrom": 0.108, "relaxation_settled": true, "thickest_mixed_layer_angstrom": 2.2, "contact_atoms": 36, "contact_atoms_over_3.6_angstrom_from_the_semiconductors": 11, "structure_from_the_learned_potential": {"lattice_angstrom": [[4.718, 2.724, 0.0], [-4.718, 8.172, 0.0], [-1.278, 0.695, 34.671]], "species": ["Zr", "Ni", "Ni", "Zr", "Zr", "N", "Ni", "Zr", "N", "Zr", "Zr", "N", "Ni", "N", "N", "N", "Zr", "N", "Zr", "Ga", "Ga", "Ga", "N", "N", "N", "N", "N", "N", "Ga", "Ga", "Ga", "Al", "Al", "Al", "Al", "Al", "Al", "N", "N", "N", "N", "N", "N", "Ga", "Ga", "Ga", "Ga", "Ga", "Ga", "N", "N", "N", "N", "N", "N", "Al", "Al", "Al", "Al", "Al", "Al", "N", "N", "N", "N", "N", "N", "Ga", "Ga", "Ga", "Ga", "Ga", "Ga", "N", "N", "N", "N", "N", "N", "Al", "Al", "Al", "Al", "Al", "Al", "N", "N", "N", "N", "N", "N", "Ga", "Ga", "Ga", "Ga", "Ga", "Ga", "N", "N", "N", "N", "N", "N", "Al", "Al", "Al", "Al", "Al", "Al", "N", "N", "N", "N", "N", "N", "Zr", "Zr", "Ni", "Ni", "Zr", "N", "N", "Zr", "Ni", "Ni", "Zr", "Zr", "Zr", "Zr", "Ni", "Ni", "Zr", "Zr", "Zr", "Zr", "Ni", "Ni", "Zr", "Zr", "Zr", "Zr"], "cartesian_positions_angstrom": [[0.217, 9.108, -13.468], [0.588, 3.189, -13.794], [-1.688, 7.3, -13.369], [3.423, 3.916, -13.297], [0.815, 5.722, -13.173], [1.393, 7.55, -12.213], [-1.296, 9.015, -11.46], [1.234, 2.254, -11.345], [3.827, 4.432, -11.313], [-2.756, 6.732, -11.021], [-1.321, 3.866, -11.093], [-0.95, 5.807, -12.045], [2.156, 4.413, -10.314], [0.099, 8.884, -9.925], [1.565, 0.619, -10.018], [0.427, 3.805, -9.947], [4.244, 2.792, -10.035], [2.003, 6.322, -9.632], [0.23, 6.84, -10.492], [-3.087, 9.065, -7.996], [0.028, 3.655, -8.002], [1.63, 6.374, -7.747], [-1.585, 8.134, -7.286], [4.681, 2.717, -7.454], [1.535, 2.679, -7.268], [0.001, 5.456, -7.291], [1.617, 8.21, -7.243], [-1.499, 2.769, -7.182], [0.01, 8.974, -7.891], [-1.578, 6.338, -8.154], [2.996, 3.745, -7.856], [1.59, 8.193, -5.355], [-1.58, 8.153, -5.387], [3.174, 5.46, -5.314], [-0.007, 5.453, -5.381], [-0.009, -0.007, -5.435], [1.56, 2.705, -5.368], [-0.009, 9.085, -4.845], [-3.162, 9.06, -4.838], [1.575, 6.363, -4.818], [-1.564, 6.358, -4.796], [3.147, 3.618, -4.838], [0.02, 3.643, -4.792], [0.0, 9.08, -2.846], [-3.145, 9.08, -2.846], [1.573, 6.356, -2.846], [-1.573, 6.356, -2.846], [3.145, 3.632, -2.846], [0.0, 3.632, -2.846], [1.573, 8.172, -2.178], [-1.573, 8.172, -2.178], [3.145, 5.448, -2.178], [0.0, 5.448, -2.178], [0.0, 0.0, -2.178], [1.573, 2.724, -2.178], [1.573, 8.172, -0.286], [-1.573, 8.172, -0.286], [3.145, 5.448, -0.286], [0.0, 5.448, -0.286], [0.0, 0.0, -0.286], [1.573, 2.724, -0.286], [0.0, 9.08, 0.286], [-3.145, 9.08, 0.286], [1.573, 6.356, 0.286], [-1.573, 6.356, 0.286], [3.145, 3.632, 0.286], [0.0, 3.632, 0.286], [0.0, 9.08, 2.252], [-3.145, 9.08, 2.252], [1.573, 6.356, 2.252], [-1.573, 6.356, 2.252], [3.145, 3.632, 2.252], [0.0, 3.632, 2.252], [1.573, 8.172, 2.919], [-1.573, 8.172, 2.919], [3.145, 5.448, 2.919], [0.0, 5.448, 2.919], [0.0, 0.0, 2.919], [1.573, 2.724, 2.919], [1.571, 8.172, 4.803], [-1.568, 8.171, 4.806], [3.144, 5.45, 4.802], [0.001, 5.453, 4.808], [0.002, -0.003, 4.804], [1.576, 2.724, 4.797], [0.002, 9.079, 5.409], [-3.144, 9.08, 5.386], [1.575, 6.36, 5.406], [-1.581, 6.354, 5.394], [3.147, 3.632, 5.393], [0.003, 3.631, 5.38], [0.006, 3.635, 7.311], [-3.138, 9.078, 7.321], [3.153, 3.636, 7.335], [-1.603, 6.347, 7.339], [0.008, 9.074, 7.367], [1.575, 6.375, 7.364], [-0.014, 5.449, 7.984], [-1.578, 8.163, 8.018], [1.575, 2.723, 8.01], [-1.554, 2.726, 8.023], [0.008, 0.015, 8.028], [1.563, 8.174, 8.103], [-0.04, 5.468, 9.831], [1.555, 2.709, 9.862], [-1.58, 8.131, 9.88], [0.06, 0.049, 9.887], [-1.494, 2.751, 9.882], [1.534, 8.162, 10.03], [1.557, 6.282, 10.495], [0.063, 3.686, 10.524], [-0.079, 9.125, 10.554], [-3.094, 9.094, 10.56], [3.128, 3.62, 10.574], [-1.568, 6.345, 10.565], [-1.398, 10.012, 12.168], [1.669, 4.772, 12.142], [-0.878, 3.945, 12.342], [-3.178, 8.196, 12.44], [-1.104, 6.559, 12.726], [1.938, 3.049, 13.27], [4.619, 2.68, 13.55], [0.228, 2.046, 13.694], [0.395, 4.785, 14.474], [-1.831, 8.463, 14.54], [0.81, 9.311, 14.57], [2.432, 6.654, 14.629], [2.827, 3.146, 15.192], [-0.726, 6.577, 15.91], [-0.671, 9.374, 16.753], [1.674, 5.157, 16.691], [-3.458, 8.734, 16.83], [-0.3, 3.052, 16.772], [1.686, 7.962, 17.49], [2.864, 3.182, 18.326], [2.798, 5.878, 18.95], [0.508, 10.002, 19.002], [0.17, 5.25, 18.78], [-1.429, 7.919, 18.848], [0.576, 1.717, 20.068], [1.648, 8.175, 20.603]]}, "structure_relaxed_in_r2scan": {"lattice_angstrom": [[4.718, 2.724, 0.0], [-4.718, 8.172, 0.0], [-1.117, 0.64, 34.591]], "species": ["Zr", "Ni", "Ni", "Zr", "Zr", "N", "Ni", "Zr", "N", "Zr", "Zr", "N", "Ni", "N", "N", "N", "Zr", "N", "Zr", "Ga", "Ga", "Ga", "N", "N", "N", "N", "N", "N", "Ga", "Ga", "Ga", "Al", "Al", "Al", "Al", "Al", "Al", "N", "N", "N", "N", "N", "N", "Ga", "Ga", "Ga", "Ga", "Ga", "Ga", "N", "N", "N", "N", "N", "N", "Al", "Al", "Al", "Al", "Al", "Al", "N", "N", "N", "N", "N", "N", "Ga", "Ga", "Ga", "Ga", "Ga", "Ga", "N", "N", "N", "N", "N", "N", "Al", "Al", "Al", "Al", "Al", "Al", "N", "N", "N", "N", "N", "N", "Ga", "Ga", "Ga", "Ga", "Ga", "Ga", "N", "N", "N", "N", "N", "N", "Al", "Al", "Al", "Al", "Al", "Al", "N", "N", "N", "N", "N", "N", "Zr", "Zr", "Ni", "Ni", "Zr", "N", "N", "Zr", "Ni", "Ni", "Zr", "Zr", "Zr", "Zr", "Ni", "Ni", "Zr", "Zr", "Zr", "Zr", "Ni", "Ni", "Zr", "Zr", "Zr", "Zr"], "cartesian_positions_angstrom": [[0.206, 9.047, -13.427], [0.683, 3.139, -13.872], [-1.685, 7.184, -13.389], [3.456, 3.886, -13.269], [0.825, 5.639, -13.15], [1.352, 7.525, -12.218], [-1.334, 8.993, -11.413], [1.202, 2.276, -11.348], [3.828, 4.437, -11.3], [-2.786, 6.738, -11.025], [-1.334, 3.871, -11.081], [-0.978, 5.8, -12.055], [2.159, 4.43, -10.355], [0.092, 8.866, -9.885], [1.596, 0.644, -10.034], [0.404, 3.824, -9.94], [4.264, 2.786, -10.048], [1.986, 6.345, -9.642], [0.211, 6.836, -10.518], [-3.086, 9.072, -8.012], [0.033, 3.657, -8.014], [1.64, 6.37, -7.775], [-1.589, 8.141, -7.273], [4.687, 2.711, -7.441], [1.541, 2.684, -7.264], [0.007, 5.46, -7.285], [1.61, 8.2, -7.225], [-1.495, 2.763, -7.185], [0.01, 8.968, -7.903], [-1.59, 6.342, -8.123], [2.995, 3.748, -7.927], [1.586, 8.19, -5.355], [-1.584, 8.158, -5.39], [3.173, 5.454, -5.329], [-0.007, 5.452, -5.39], [-0.012, -0.002, -5.454], [1.563, 2.711, -5.381], [-0.011, 9.089, -4.826], [-3.165, 9.064, -4.824], [1.576, 6.361, -4.801], [-1.564, 6.359, -4.786], [3.148, 3.619, -4.818], [0.017, 3.644, -4.783], [0.0, 9.08, -2.846], [-3.145, 9.08, -2.846], [1.573, 6.356, -2.846], [-1.573, 6.356, -2.846], [3.145, 3.632, -2.846], [0.0, 3.632, -2.846], [1.573, 8.172, -2.178], [-1.573, 8.172, -2.178], [3.145, 5.448, -2.178], [0.0, 5.448, -2.178], [0.0, 0.0, -2.178], [1.573, 2.724, -2.178], [1.573, 8.172, -0.286], [-1.573, 8.172, -0.286], [3.145, 5.448, -0.286], [0.0, 5.448, -0.286], [0.0, 0.0, -0.286], [1.573, 2.724, -0.286], [0.0, 9.08, 0.286], [-3.145, 9.08, 0.286], [1.573, 6.356, 0.286], [-1.573, 6.356, 0.286], [3.145, 3.632, 0.286], [0.0, 3.632, 0.286], [0.0, 9.08, 2.252], [-3.145, 9.08, 2.252], [1.573, 6.356, 2.252], [-1.573, 6.356, 2.252], [3.145, 3.632, 2.252], [0.0, 3.632, 2.252], [1.573, 8.172, 2.919], [-1.573, 8.172, 2.919], [3.145, 5.448, 2.919], [0.0, 5.448, 2.919], [0.0, 0.0, 2.919], [1.573, 2.724, 2.919], [1.563, 8.177, 4.812], [-1.574, 8.173, 4.816], [3.136, 5.454, 4.811], [-0.008, 5.457, 4.814], [-0.002, -0.002, 4.811], [1.568, 2.724, 4.802], [-0.006, 9.083, 5.408], [-3.15, 9.082, 5.384], [1.564, 6.367, 5.393], [-1.588, 6.358, 5.392], [3.14, 3.631, 5.374], [-0.002, 3.636, 5.37], [-0.001, 3.643, 7.317], [-3.142, 9.082, 7.337], [3.14, 3.628, 7.322], [-1.611, 6.353, 7.358], [-0.001, 9.081, 7.385], [1.549, 6.386, 7.363], [-0.025, 5.453, 7.977], [-1.584, 8.169, 8.02], [1.568, 2.728, 7.994], [-1.578, 2.722, 7.951], [-0.004, 0.025, 8.015], [1.554, 8.182, 8.094], [-0.031, 5.441, 9.862], [1.534, 2.733, 9.876], [-1.568, 8.15, 9.914], [0.049, 0.058, 9.896], [-1.528, 2.745, 9.806], [1.533, 8.172, 10.059], [1.557, 6.286, 10.446], [-0.006, 3.643, 10.421], [-0.07, 9.153, 10.535], [-3.101, 9.11, 10.528], [3.108, 3.639, 10.55], [-1.563, 6.356, 10.554], [-1.433, 10.1, 12.192], [1.96, 5.024, 12.224], [-0.542, 3.857, 12.317], [-3.144, 8.221, 12.37], [-1.022, 6.422, 12.698], [1.942, 3.236, 13.329], [4.647, 2.558, 13.594], [0.38, 1.944, 13.792], [0.67, 4.604, 14.445], [-1.771, 8.38, 14.465], [0.946, 9.165, 14.448], [2.679, 6.689, 14.717], [2.958, 3.055, 15.227], [-0.499, 6.52, 15.832], [-0.508, 9.269, 16.697], [1.858, 5.058, 16.683], [-3.287, 8.625, 16.772], [-0.134, 2.918, 16.798], [1.816, 7.943, 17.413], [3.012, 3.055, 18.314], [2.934, 5.805, 18.888], [0.653, 9.921, 18.946], [0.335, 5.227, 18.661], [-1.271, 7.848, 18.786], [0.751, 1.555, 20.05], [1.825, 8.043, 20.485]]}}, {"contact_face": "(110)", "contact_strains_percent": [3.9, 3.1], "area_angstrom2": 25.7, "formula": "Al10Ga12N27Ni6Zr15", "electron_barrier_eV": 2.35, "hole_barrier_eV": 1.84, "interface_energy_J_per_m2": -1.05, "rough_electron_barrier_at_the_opposite_face_eV": -0.14, "depth_of_the_deepest_atom_whose_bonding_differs_from_the_bulks_angstrom": 5.2, "k_mesh": [6, 6, 1], "largest_force_eV_per_angstrom": 0.09, "relaxation_settled": true, "thickest_mixed_layer_angstrom": 1.3, "contact_atoms": 21, "contact_atoms_over_3.6_angstrom_from_the_semiconductors": 11, "structure_from_the_learned_potential": {"lattice_angstrom": [[4.718, 2.724, 0.0], [-4.718, 2.724, 0.0], [-2.366, 1.09, 37.015]], "species": ["Zr", "Ni", "Ni", "Zr", "Zr", "Zr", "N", "N", "N", "Zr", "Ga", "N", "N", "N", "Ga", "Ga", "Al", "Al", "Al", "N", "N", "N", "Ga", "Ga", "Ga", "N", "N", "N", "Al", "Al", "Al", "N", "N", "N", "Ga", "Ga", "Ga", "N", "N", "N", "Al", "Al", "Al", "N", "N", "N", "Ga", "Ga", "Ga", "N", "N", "N", "Al", "Zr", "N", "N", "N", "Zr", "Zr", "Ni", "Ni", "Zr", "Zr", "Zr", "Zr", "Ni", "Ni", "Zr", "Zr", "Zr"], "cartesian_positions_angstrom": [[0.787, 1.755, -15.391], [0.735, 4.496, -14.678], [3.123, 3.076, -14.484], [-1.593, 3.112, -13.747], [1.678, 3.249, -12.242], [-0.133, 0.516, -12.236], [-0.202, 2.602, -11.947], [-2.969, 2.609, -11.902], [3.14, 2.706, -10.554], [-1.569, 3.325, -10.622], [3.144, 3.252, -8.528], [-1.568, 2.452, -8.794], [1.604, 2.564, -7.418], [4.686, 2.563, -7.42], [-2.912, 3.284, -7.536], [-0.234, 3.282, -7.532], [-1.573, 2.728, -5.332], [-0.04, -0.006, -5.435], [1.613, 2.716, -5.434], [-3.185, 3.635, -4.833], [-1.574, 0.897, -4.832], [0.04, 3.638, -4.833], [-3.145, 3.632, -2.846], [-1.573, 0.908, -2.846], [0.0, 3.632, -2.846], [-1.573, 2.724, -2.178], [0.0, 0.0, -2.178], [1.573, 2.724, -2.178], [-1.573, 2.724, -0.286], [0.0, 0.0, -0.286], [1.573, 2.724, -0.286], [-3.145, 3.632, 0.286], [-1.573, 0.908, 0.286], [0.0, 3.632, 0.286], [-3.145, 3.632, 2.252], [-1.573, 0.908, 2.252], [0.0, 3.632, 2.252], [-1.573, 2.724, 2.919], [0.0, 0.0, 2.919], [1.573, 2.724, 2.919], [-1.572, 2.724, 4.813], [0.002, -0.0, 4.812], [1.574, 2.725, 4.804], [-3.146, 3.633, 5.388], [-1.571, 0.907, 5.388], [-0.0, 3.632, 5.39], [1.572, 0.972, 7.34], [3.092, 3.6, 7.341], [0.056, 3.602, 7.344], [1.574, 2.725, 8.072], [-1.574, 2.724, 7.972], [0.0, 0.003, 8.009], [-1.575, 2.729, 9.783], [-4.713, 2.733, 10.103], [-0.245, 3.562, 10.783], [-2.951, 3.458, 10.811], [-1.5, 1.174, 10.821], [1.582, 2.734, 11.29], [-1.534, 2.761, 12.531], [3.255, 2.78, 13.558], [0.779, 4.184, 13.571], [0.842, 1.544, 14.349], [-2.348, 1.512, 15.691], [-0.805, 4.195, 15.755], [0.79, 1.498, 17.258], [3.144, 2.859, 17.969], [0.79, 4.215, 17.966], [-1.577, 2.845, 18.675], [0.009, 0.131, 20.208], [1.54, 2.828, 20.203]]}, "structure_relaxed_in_r2scan": {"lattice_angstrom": [[4.718, 2.724, 0.0], [-4.718, 2.724, 0.0], [-2.429, 1.213, 36.85]], "species": ["Zr", "Ni", "Ni", "Zr", "Zr", "Zr", "N", "N", "N", "Zr", "Ga", "N", "N", "N", "Ga", "Ga", "Al", "Al", "Al", "N", "N", "N", "Ga", "Ga", "Ga", "N", "N", "N", "Al", "Al", "Al", "N", "N", "N", "Ga", "Ga", "Ga", "N", "N", "N", "Al", "Al", "Al", "N", "N", "N", "Ga", "Ga", "Ga", "N", "N", "N", "Al", "Zr", "N", "N", "N", "Zr", "Zr", "Ni", "Ni", "Zr", "Zr", "Zr", "Zr", "Ni", "Ni", "Zr", "Zr", "Zr"], "cartesian_positions_angstrom": [[0.835, 1.767, -15.371], [0.811, 4.554, -14.604], [3.213, 3.105, -14.499], [-1.535, 3.22, -13.779], [1.701, 3.262, -12.252], [-0.108, 0.57, -12.25], [-0.153, 2.644, -11.862], [-2.946, 2.642, -12.001], [3.141, 2.744, -10.512], [-1.591, 3.389, -10.663], [3.126, 3.272, -8.577], [-1.601, 2.489, -8.797], [1.577, 2.55, -7.414], [4.68, 2.55, -7.412], [-2.947, 3.296, -7.591], [-0.244, 3.29, -7.582], [-1.577, 2.734, -5.319], [-0.043, -0.012, -5.445], [1.599, 2.713, -5.446], [-3.188, 3.636, -4.819], [-1.58, 0.899, -4.836], [0.031, 3.637, -4.815], [-3.145, 3.632, -2.846], [-1.573, 0.908, -2.846], [0.0, 3.632, -2.846], [-1.573, 2.724, -2.178], [0.0, 0.0, -2.178], [1.573, 2.724, -2.178], [-1.573, 2.724, -0.286], [0.0, 0.0, -0.286], [1.573, 2.724, -0.286], [-3.145, 3.632, 0.286], [-1.573, 0.908, 0.286], [0.0, 3.632, 0.286], [-3.145, 3.632, 2.252], [-1.573, 0.908, 2.252], [0.0, 3.632, 2.252], [-1.573, 2.724, 2.919], [0.0, 0.0, 2.919], [1.573, 2.724, 2.919], [-1.573, 2.719, 4.82], [-0.001, -0.005, 4.825], [1.571, 2.718, 4.825], [-3.144, 3.621, 5.381], [-1.571, 0.905, 5.378], [-0.005, 3.627, 5.381], [1.574, 0.949, 7.357], [3.097, 3.596, 7.352], [0.042, 3.592, 7.357], [1.572, 2.713, 8.035], [-1.575, 2.709, 8.005], [-0.002, -0.011, 7.99], [-1.576, 2.699, 9.839], [-4.717, 2.703, 10.099], [-0.235, 3.546, 10.812], [-2.971, 3.441, 10.822], [-1.504, 1.124, 10.842], [1.58, 2.697, 11.327], [-1.526, 2.788, 12.622], [3.229, 2.869, 13.523], [0.789, 4.198, 13.545], [0.846, 1.542, 14.324], [-2.336, 1.557, 15.656], [-0.802, 4.237, 15.672], [0.801, 1.548, 17.197], [3.17, 2.917, 17.885], [0.813, 4.291, 17.873], [-1.541, 2.928, 18.589], [0.055, 0.232, 20.103], [1.58, 2.917, 20.082]]}}], "notes_on_the_results": {"notes": ["in cells 1, 2 and 3 one or more of the contact's atoms have at least four N neighbours, as in their nitride, which the mixed layer's thickness can miss; the barrier is that of this reacted interface", "in cells 1, 2 and 3 the two interfaces together hold much more N than the semiconductor's formula gives, as the search could add and remove atoms; a real contact with less N to draw on could have another barrier", "in 2 of its 3 cells the two crystals have mixed, so the interface isn't abrupt: the barrier there is that of the mixed layer found, and not of the contact's own crystal and face, and the interface energy includes the heat of that reaction, as far as this thin cell and short search let it go", "the search could add or remove atoms at the chemical potentials given, as if from a reservoir, and the interface energy includes what that gained; had the two crystals been their only source, with pure elements left over or the alloy's proportions shifted, the same cells would give −0.03 J/m², or less if those elements reacted in turn"]}, "run_times": ["structure search with the learned potential PET-MAD, 4 runs (70 to 141 atoms): 257 to 843 s each on 16 vCPUs (AMD EPYC, Intel Xeon).", "r²SCAN relaxation in our DFT code, 3 runs (70 to 141 atoms): 239 to 283 s each on 16 vCPUs (Intel Xeon).", "r²SCAN single point in our DFT code (96 atoms): 639 s on 16 vCPUs (Intel Xeon).", "r²SCAN single point in our DFT code, 2 runs (70 to 141 atoms): 107 to 361 s each on 16 vCPUs (Intel Xeon)."]}